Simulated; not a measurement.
{"formula": "LaHfNbO6", "space_group": "P-31c", "property": "electric field gradients and quadrupole couplings", "method": {"name": "r²SCAN", "program": "dft", "known_error": "In our tests on 74 crystals, 83 quadrupole couplings of various elements lay typically 10% from the measured ones, and within 25% four times in five, though small ones can be far off."}, "notes": ["The gradients are for atoms at rest. Vzz is the tensor's principal value of largest size. A coupling is the size of eQVzz/h, for the isotope's tabulated quadrupole moment Q (Stone, IAEA, INDC(NDS)-0833, 2021).", "Spin–orbit coupling is left out, which can move the gradients at and beside Hf. In our tests it moved some heavy elements' by next to nothing, and Bi's in Bi₂Se₃ by over half.", "The remaining notes are on the crystal's structure and ground state.", "In a wide-gap oxide of Ti, V, Nb, Ta, Mo or W, the gap in r²SCAN is typically 0 to 15% below the measured edge of absorption, by our tests."], "structure": {"cell": {"a": 5.392, "c": 10.233}, "sites": [["La", "2b", 0, 0, 0], ["Hf", "2c", "1/3", "2/3", 0.25], ["Nb", "2d", "2/3", "1/3", 0.25], ["O", "12i", 0.0117, 0.3742, 0.6424]], "relaxed_in": "r²SCAN", "starting_structure": "a calculated one from the Alexandria database"}, "values": {"sites": {"La": {"Vzz_1e21_V_per_m2": -1.94, "asymmetry": 0.0, "isotope": "139La", "quadrupole_coupling_size_MHz": 9.66, "highest_NQR_line_MHz": 2.07}, "Hf": {"Vzz_1e21_V_per_m2": 10.1, "asymmetry": 0.0, "isotope": "177Hf", "quadrupole_coupling_size_MHz": 823, "highest_NQR_line_MHz": 176}, "Nb": {"Vzz_1e21_V_per_m2": 2.13, "asymmetry": 0.0, "Vzz_axis": "along c", "isotope": "93Nb", "quadrupole_coupling_size_MHz": 16.5, "highest_NQR_line_MHz": 2.75}, "O": {"Vzz_1e21_V_per_m2": 0.92, "asymmetry": 0.28, "isotope": "17O", "quadrupole_coupling_size_MHz": 0.567, "highest_NQR_line_MHz": 0.168}}}, "ground_state": {"method": "r²SCAN", "program": "dft", "energy_above_hull_meV_per_atom": 69, "magnetic_order": "none"}, "notes_on_the_results": {"notes": ["By Löwdin's projections, Nb's d orbitals hold 3.03 electrons, and dxy + dx²−y² − (dxz + dyz)/2 − dz² is +0.04, with z along the axis of Vzz. These counts move charge from anions to cations, so they compare only between sites with like neighbours, and to about 0.03 electron. A positive imbalance makes Vzz more positive, but uneven p orbitals, which aren't counted, often outweigh it."]}, "run_times": {"this_property": ["r²SCAN single point with electric field gradients (18 atoms, 196 k-points): 19 s on 4 vCPUs (AMD EPYC).", "r²SCAN single point (18 atoms, 196 k-points): 23 s on 4 vCPUs (AMD EPYC).", "Together these used 2.8 vCPU-minutes."]}}